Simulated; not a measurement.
{"formula": "SbAsS3", "space_group": "Pnma", "property": "dielectric response", "method": {"name": "r²SCAN perturbation theory for the field, and r²SCAN+rVV10 finite displacements for the vibrations, at 0 K", "program": "dft", "known_error": "In our tests against measurements, in r²SCAN, electronic permittivities of main-group and closed-shell compounds were typically 4% too high (65 crystals)."}, "notes": ["In our tests on crystals that have gaps under 1.5 eV and no Pb or Bi, the electronic permittivity was up to 40% off.", "The indices and the reflectance, at normal incidence, hold well below the gap and above the vibrations, and the polarisability is by Clausius and Mossotti's relation. A single permittivity is a mean over directions, and the single index and the reflectance follow from the mean electronic permittivity. The principal indices are listed lowest first, and the birefringence is their spread.", "Tensors have x along a and y in the plane of a and b, and a Born tensor is that of the atom at its site's listed position, with a row for each direction of the field. An element's sites are numbered in the structure's order.", "The listed frequencies are harmonic, at Γ and transverse, with each degenerate set given once, and a negative one is imaginary. Stability away from Γ wasn't calculated.", "The values leave out spin–orbit coupling.", "The remaining notes are on the crystal's structure and ground state.", "The gap in r²SCAN+rVV10 is typically 20 to 30% too narrow, by our tests."], "structure": {"cell": {"a": 11.289, "b": 3.71, "c": 11.301}, "sites": [["Sb", "4c", 0.175, 0.25, 0.025], ["As", "4c", 0.0451, 0.25, 0.6256], ["S", "4c", 0.1185, 0.25, 0.4399], ["S", "4c", 0.3207, 0.25, 0.196], ["S", "4c", 0.4353, 0.25, 0.6268]], "relaxed_in": "r²SCAN+rVV10", "starting_structure": "a calculated one from the Alexandria database"}, "values": {"static_permittivity": null, "electronic_permittivity": 11.0, "ionic_permittivity": null, "refractive_index": 3.32, "principal_refractive_indices": [2.638, 3.502, 3.713], "birefringence": 1.075, "reflectance_below_the_gap": 0.288, "electronic_polarisability_Å3_per_formula_unit": 21.7, "static_permittivity_tensor": null, "electronic_permittivity_tensor": [[12.3, 0, 0], [0, 13.8, 0], [0, 0, 6.96]], "born_charges_e": [{"site": "Sb", "mean": 4.19, "tensor": [[6.37, 0, 1.05], [0, 4.83, 0], [-0.07, 0, 1.35]]}, {"site": "As", "mean": 4.25, "tensor": [[3.45, 0, 0.45], [0, 6.93, 0], [0.34, 0, 2.36]]}, {"site": "S1", "mean": -2.77, "tensor": [[-3.25, 0, -0.59], [0, -3.45, 0], [-0.65, 0, -1.62]]}, {"site": "S2", "mean": -2.83, "tensor": [[-3.08, 0, -0.92], [0, -4.47, 0], [0.21, 0, -0.94]]}, {"site": "S3", "mean": -2.83, "tensor": [[-3.49, 0, -0.61], [0, -3.85, 0], [-0.44, 0, -1.15]]}], "infrared_active_frequencies_cm-1": [-41, 23, 47, 53, 69, 86, 90, 93, 133, 136, 203, 225, 227, 242, 250, 255, 274, 277, 321, 334, 376, 378], "permittivity_that_each_adds": null, "other_optical_frequencies_cm-1": [-50, -3, 33, 36, 43, 46, 59, 60, 77, 91, 91, 125, 128, 137, 138, 154, 156, 170, 172, 184, 186, 202, 210, 211, 243, 252, 252, 274, 279, 294, 299, 307, 324, 351, 352], "highest_polar_longitudinal_frequency_cm-1": 386}, "ground_state": {"method": "r²SCAN+rVV10", "program": "dft", "energy_above_hull_meV_per_atom": 36, "magnetic_order": "none"}, "notes_on_the_results": {"notes": ["The static permittivity is too unsure to count as a result. A vibration at Γ is imaginary, at 50i cm⁻¹, so in r²SCAN+rVV10 the crystal would distort, unless zero-point motion or heat holds it. The ions' response holds only at a minimum. Moving the atoms along the vibration at 50i cm⁻¹ would lower the space group to P2_12_12_1. From the electrons and the real vibrations alone, the static permittivity would be 78.6 along a, 56.5 along b and 10.2 along c, with a mean of 48.4.", "The lowest optical vibration's kinetic energy is 50% As, 34% S and 16% Sb, and the highest one's 71% S and 25% As.", "By site, the lowest vibration's kinetic energy is 50% As, 18% S2 and 16% Sb.", "The structure's symmetry forbids piezoelectricity."]}, "run_times": {"this_property": ["r²SCAN+rVV10 finite-difference Γ-point phonons with their ground state (20 atoms, 32 k-points): 1.9 min on 16 vCPUs (AMD EPYC).", "r²SCAN DFPT permittivity and Born charges with their ground state (20 atoms, 32 k-points, further k-points of its own for the field's response): 3.2 min on 4 vCPUs (Intel Xeon 6975P-C).", "Together these used 42 vCPU-minutes."]}}